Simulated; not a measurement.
{"formula": "KCuVBr5", "space_group": "C2/c", "property": "band gap", "method": {"name": "HSE06, without phonons or spin–orbit coupling", "program": "dft", "known_error": "In our tests on 44 magnetic insulators of 3d metals, HSE06 missed the measured gap, mostly an edge of absorption, by 0.7 eV on average, and was usually too wide."}, "notes": ["The least direct gap is taken within one spin.", "HSE06 can hold up moments and open a false gap in a compound that is really a metal, as many with one d electron or a mixed valence are.", "Coordinates of k are in the reciprocal axes of the conventional cell.", "The remaining notes are on the crystal's structure and ground state.", "r²SCAN binds monovalent Cu in halides too weakly against divalent Cu and the metal, by 0.3 to 0.5 eV for each Cu atom in our tests against measurement. So it makes the real CuCl, CuBr and CuI unstable, and halides with less Cu too stable.", "r²SCAN+U+rVV10 can choose the wrong magnetic order, or give one to a crystal that really has none."], "caution": "Some of these results are doubtful; see the notes after them.", "values": {"band_gap_eV": 1.49, "gap_type": "indirect", "valence_top_at": "Γ", "conduction_bottom_at": "zone-boundary point k = (0, 1, 0)", "least_direct_gap_eV": 1.54, "least_direct_gap_at": "Γ", "sizes_of_the_largest_moments_within_atomic_spheres_μB": {"V": 1.87}}, "structure": {"cell": {"a": 8.526, "b": 11.577, "c": 9.582, "beta": 110.4}, "sites": [["K", "4e", 0, 0.3574, 0.25], ["Cu", "4e", 0, 0.6821, 0.25], ["V", "4a", 0, 0, 0], ["Br", "4e", 0, 0.0807, 0.25], ["Br", "8f", 0.1127, 0.1976, 0.6028], ["Br", "8f", 0.1984, 0.427, 0.9524]], "relaxed_in": "r²SCAN+U+rVV10 (U = 1 eV on V)", "starting_structure": "a calculated one from the Alexandria database"}, "ground_state": {"method": "r²SCAN+U+rVV10", "program": "dft", "energy_above_hull_meV_per_atom": 38, "band_gap_eV": 0.15, "magnetic_order": "ferromagnetic"}, "notes_on_the_results": {"notes": ["Those differ slightly, which adds to the error of any difference between the runs, and can by itself fail a check.", "Both edges belong to the majority spin.", "HSE06 was started in more than one way, since it can stay in whichever state of an open shell it begins with.", "The run that is given began from a filling of the orbitals that a search in PBEsol+U had found, with a U on the d or f orbitals in its semilocal first stage alone.", "It ends 1.3 meV per atom below the state that HSE06 reaches from r²SCAN+U+rVV10's moments alone, on the same structure, though in another build of the DFT code.", "Another state of the electrons lies only 1.3 meV per atom above this one in HSE06, and has a gap of about 1.3 eV, so the result hangs on a very small difference in energy."]}, "run_times": {"this_property": ["HSE06 single point with band energies (16 atoms, 18 k-points, bands at 6 k-points, spin-polarised): 2.0 min on 16 vCPUs (Intel Xeon).", "PBEsol+U single point (16 atoms, 9 k-points, spin-polarised): 23 s on 4 vCPUs (Intel Xeon).", "PBEsol+U single point (16 atoms, 9 k-points, spin-polarised): 9 s on 16 vCPUs (Intel Xeon).", "PBEsol+U search for the lowest filling of the orbitals (16 atoms, 9 k-points, spin-polarised, light settings): 4.2 min on 4 vCPUs (Intel Xeon).", "HSE06 single point with band energies, 2 runs (16 atoms, 18 k-points, spin-polarised): 11 min (bands at 5 k-points) and 17 min (bands at 6 k-points) on 16 vCPUs (Intel Xeon).", "Together these used 8.3 vCPU-hours."]}}